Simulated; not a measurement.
{"formula": "Rb3PbCr2Br9", "space_group": "Cm", "property": "Bader charges", "method": {"name": "r²SCAN+U+rVV10 (U = 1 eV on Cr), with Bader's analysis of the density", "program": "our DFT code", "known_error": "In our tests on over 100 crystals, our DFT code's and VASP's mean charges of an element differed by 0.01 e in the median, and by about 0.3 e at most, in perchlorates, where our DFT code's match a calculation with all the electrons."}, "notes": ["A Bader charge is not an oxidation state: in a salt it's usually smaller, and in an alloy it also counts how the atoms share the space.", "Our own script averages the atoms' charges, and gives any maximum of the density on a bond between two like atoms of a non-metal or metalloid to those atoms.", "The values leave out spin–orbit coupling.", "The remaining notes are on the crystal's structure and ground state.", "In our tests on five chlorides and bromides, the gap in r²SCAN with a U was up to 1.5 eV too narrow.", "r²SCAN+U+rVV10 can choose the wrong magnetic order, or give one to a crystal that really has none.", "With a U, an order of the d orbitals can distort a crystal far more than it really does."], "values": {"mean_charges_e": {"Rb": 0.88, "Pb": 1.18, "Cr": 1.29, "Br": -0.71}, "mean_basin_volumes_Å3": {"Rb": 30.7, "Pb": 23.9, "Cr": 12.4, "Br": 38.4}}, "structure": {"cell": {"a": 13.561, "b": 7.579, "c": 9.479, "beta": 90.59}, "sites": [["Rb", "2a", 0, 0, 0], ["Rb", "2a", 0.3207, 0, 0.3572], ["Rb", "2a", 0.6513, 0, 0.6742], ["Pb", "2a", 0.3282, 0, 0.8495], ["Cr", "2a", 0.6552, 0, 0.1922], ["Cr", "2a", 0.9877, 0, 0.4916], ["Br", "2a", 0.164, 0, 0.6554], ["Br", "2a", 0.5294, 0, 0.9931], ["Br", "2a", 0.7869, 0, 0.3796], ["Br", "4b", 0.0455, 0.2418, 0.3209], ["Br", "4b", 0.2597, 0.2582, 0.0498], ["Br", "4b", 0.4263, 0.2641, 0.6629]], "relaxed_in": "r²SCAN+U+rVV10 (U = 1 eV on Cr)", "starting_structure": "a calculated one from the Alexandria database"}, "ground_state": {"method": "r²SCAN+U+rVV10", "program": "our DFT code", "energy_above_hull_meV_per_atom": 43, "magnetic_order": "ferromagnetic"}, "notes_on_the_results": {"notes": ["The remaining notes are on the crystal's structure and ground state.", "The crystal's relaxation began in space group P-3m1 with 15 atoms in the primitive cell, and didn't keep that symmetry."]}, "run_times": {"this_property": ["Our DFT code, r²SCAN+U+rVV10 single point with Bader charges (30 atoms, 48 k-points, spin-polarised): 4.4 min on 16 vCPUs (Intel Xeon)."]}}